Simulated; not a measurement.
{"formula": "Zn3BeTe4", "space_group": "I-42m", "property": "lattice thermal conductivity", "of": {"temperature_K": 600}, "method": {"name": "the phonons' Boltzmann equation with three-phonon, four-phonon and isotope scattering, and wave-like tunnelling between branches, on forces from r²SCAN+rVV10", "program": "The DFT code, phono3py 4.13 and FourPhonon 1.3, with our own scripts for the force constants", "known_error": "In our test of r²SCAN near 300 K on 44 crystals that are bonded in three dimensions, it lay typically 13% above single crystals' measured values and 50% above polycrystals', and one in ten was off by a factor of 2."}, "notes": ["Zn and Be are ordered here on sites with like surroundings, over which a real sample may mix them at random. The conductivity is the ordered model's. Scattering by disorder is left out, so the disordered alloy's may be several times lower, above all where it mixes unlike masses.", "The conductivity is a mean over directions, for the perfect lattice as it is at 0 K, whether or not that survives to this temperature.", "The force constants were fitted to the forces in 140 randomly displaced supercells, with Born charges found by perturbation theory with r²SCAN.", "The strongest bonds set the cubic forces' share, which says little of a loosely held atom.", "The carriers' medians are weighted by the heat that each mode carries, and that of the free path needn't be the product of the other two. These medians follow whichever modes still carry the heat, so more scattering can raise them.", "Branches are counted from the lowest at each wavevector.", "The phonons' mesh has 1,210 wavevectors, and a listed mode's share of the heat is that of all its equivalent wavevectors together. The modes nearest Γ also stand for the longer waves that the mesh misses, so their shares, and those of the lowest frequencies, depend on the mesh. The four-phonon rates are sampled at random, so the lifetime and share of a mode that is scattered mostly that way can be far off.", "Tunnelling between branches is in the conductivity, and is left out of the shares of the heat and of the medians.", "The grains' walls are taken to scatter every phonon. The values by axis within one grain have the bulk crystal's tunnelling.", "An element's sites are numbered in the order in which the structure lists them.", "Wavevectors q are in the reciprocal axes of the conventional cell.", "The values leave out spin–orbit coupling.", "The remaining notes are on the crystal's structure and ground state.", "The gap in r²SCAN+rVV10 is typically 20 to 30% too narrow, by our tests.", "With spin–orbit coupling a gap in r²SCAN+rVV10 is usually too narrow, so it needn't be nearer the real one than the gap without."], "structure": {"cell": {"a": 5.972, "c": 11.918}, "sites": [["Zn", "2a", 0, 0, 0], ["Zn", "4d", 0, 0.5, 0.25], ["Be", "2b", 0, 0, 0.5], ["Te", "8i", 0.2368, 0.2368, 0.3802]], "relaxed_in": "r²SCAN+rVV10", "starting_structure": "a calculated one from the Alexandria database"}, "values": {"conductivity_W_per_m_K": 7.0, "conductivity_by_axis_W_per_m_K": {"a": 7.3, "b": 7.3, "c": 6.6}, "isotopically_pure_conductivity_W_per_m_K": 7.2, "conductivity_in_100_nm_grains_W_per_m_K": 3.2, "conductivity_by_axis_within_one_100_nm_grain_W_per_m_K": {"a": 3.4, "b": 3.4, "c": 2.9}, "frequency_below_which_heat_is_carried_in_100_nm_grains_cm-1": {"50%": 47, "90%": 98}, "percent_of_heat_by_the_lowest_three_branches_in_100_nm_grains": 63, "lattice_thermal_diffusivity_mm2_per_s": 4.6, "isochoric_heat_capacity_MJ_per_m3_K": 1.53, "heat_carriers": {"median_free_path_nm": 180, "median_speed_km_per_s": 2.1, "median_lifetime_ps": 77, "percent_of_heat_capacity_that_carries_half_the_heat": 0.72}, "frequency_below_which_heat_is_carried_cm-1": {"50%": 32, "90%": 77}, "percent_of_heat_by_frequency_cm-1": {"0 to 20": 19, "20 to 30": 25, "30 to 40": 23, "40 to 50": 10, "50 to 60": 5, "60 to 70": 4, "70 to 80": 5, "80 to 90": 3, "90 to 100": 2, "over 100": 4}, "percent_of_heat_by_branch": {"1": 33, "2": 25, "3": 24, "4": 2, "5": 2, "6": 4, "7 to 24": 11}, "modes_that_carry_the_most_heat": [{"branch": 3, "at": "q = (1/11, 0, 1/5)", "equivalent_wavevectors": 8, "frequency_cm-1": 31, "speed_km_per_s": 4.0, "lifetime_ps": 120, "percent_of_heat": 5.7}, {"branch": 3, "at": "q = (1/11, 0, 0)", "equivalent_wavevectors": 4, "frequency_cm-1": 19, "speed_km_per_s": 3.7, "lifetime_ps": 200, "percent_of_heat": 4.7}, {"branch": 3, "at": "q = (1/11, 1/11, 0)", "equivalent_wavevectors": 4, "frequency_cm-1": 30, "speed_km_per_s": 4.0, "lifetime_ps": 150, "percent_of_heat": 3.3}, {"branch": 1, "at": "q = (2/11, 1/11, 1/5)", "equivalent_wavevectors": 16, "frequency_cm-1": 25, "speed_km_per_s": 2.0, "lifetime_ps": 120, "percent_of_heat": 2.2}, {"branch": 2, "at": "q = (2/11, 1/11, 1/5)", "equivalent_wavevectors": 16, "frequency_cm-1": 27, "speed_km_per_s": 2.0, "lifetime_ps": 120, "percent_of_heat": 2.1}, {"branch": 3, "at": "q = (0, 0, 1/5)", "equivalent_wavevectors": 2, "frequency_cm-1": 21, "speed_km_per_s": 3.7, "lifetime_ps": 160, "percent_of_heat": 2.0}, {"branch": 2, "at": "q = (1/11, 0, 0)", "equivalent_wavevectors": 4, "frequency_cm-1": 13, "speed_km_per_s": 2.5, "lifetime_ps": 200, "percent_of_heat": 2.0}, {"branch": 1, "at": "q = (1/11, 0, 1/5)", "equivalent_wavevectors": 8, "frequency_cm-1": 14, "speed_km_per_s": 1.8, "lifetime_ps": 210, "percent_of_heat": 2.0}], "heat_capacity_weighted_anharmonic_linewidth_percent_of_frequency": 2.3, "that_linewidth_without_four_phonon_scattering_percent": 0.7, "cubic_forces_at_classical_thermal_displacements_percent_of_harmonic": 29, "four_phonon_percent_of_heat_carrying_phonons_scattering": 24, "tunnelling_percent_of_conductivity": 2}, "ground_state": {"method": "r²SCAN+rVV10", "program": "dft", "energy_above_hull_meV_per_atom": 6, "magnetic_order": "none"}, "notes_on_the_results": {"notes": ["The conductivity would be 73% higher without four-phonon scattering, and 1% lower in the relaxation-time approximation. The rise without four-phonon scattering is more than those collisions' share suggests, partly since it rests on modes with little other scattering, which are sampled coarsely.", "Our own correction for the longest sound waves, which phono3py's mesh samples poorly, gives 12% of the conductivity.", "Tunnelling isn't calculated again for the mean values without four-phonon scattering, with one isotope of each element and in grains, but is held at 0.12 W/(m K).", "By the fitted force constants, the lowest optical mode at Γ is 62 cm⁻¹, moving the atoms mostly perpendicular to c, with 58% of its kinetic energy on Te and 42% on Zn (21% on Zn2 and 20% on Zn1); and the lowest mode of the waves that double the cell, at q = (1/2, 1/2, 0), is 45 cm⁻¹, moving the atoms mostly perpendicular to c, with 61% of its kinetic energy on Te and 39% on Zn (39% on Zn2).", "A separate calculation of its harmonic spectrum, by frozen waves, found no imaginary mode at its own wavevectors."]}, "run_times": {"this_property": ["Drawing of randomly displaced supercells: 1 s on 4 vCPUs (Intel Xeon).", "r²SCAN+rVV10 single point, 116 runs: from 8 s (32 atoms, 2×2×2 k-mesh) to 28 s (40 atoms, 12 k-points) on 16 vCPUs (AMD EPYC), summing to 26 min.", "r²SCAN+rVV10 single point, 28 runs (24 atoms): from 16 s (9 k-points) to 26 s (12 k-points) on 4 vCPUs (AMD EPYC), summing to 10 min.", "r²SCAN DFPT permittivity and Born charges with their ground state (8 atoms, 75 k-points, 7×7×7 k-mesh for the density and further k-points of its own for the field's response): 2.1 min on 4 vCPUs (AMD EPYC).", "phono3py and FourPhonon, phonon Boltzmann transport with three-phonon scattering and randomly sampled four-phonon processes, after a fit of force constants to given forces (8 atoms, 1,210 three-phonon q-points): 3.0 min on 16 vCPUs (AMD EPYC).", "Together these used 8.7 vCPU-hours."]}}